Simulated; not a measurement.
{"formula": "SmErNCl3", "space_group": "C2/m", "property": "refractive index and optical absorption", "method": {"name": "r²SCAN+rVV10 by independent particles, moved to HSE06's gap, without excitons, local fields, phonons or spin–orbit coupling", "program": "our DFT code", "known_error": "We have no test with 4f electrons held in the core, and in our tests on 54 other crystals with direct gaps over 1.2 eV, it missed the refractive index measured below the gap by 3% on average."}, "notes": ["The 4f electrons of Sm and Er are held in the core, so every transition from or to them is missing, and the real crystal can absorb light below these onsets.", "The onsets share the error of HSE06's gap. In our tests on six semiconductors with 4f electrons in the core, HSE06's gap was narrower than the measured one, mostly an edge of absorption, by 0.35 eV on average and by up to 0.6.", "Coordinates of k are in the reciprocal axes of the conventional cell.", "The remaining notes are on the crystal's structure and ground state.", "Sm and Er are calculated as trivalent, with their 4f electrons held in the core, so those moments and levels are left out. Their PAW files are pslibrary's, regenerated with an added f projector that was set by agreement with VASP.", "Sm's empty 4f level may really lie below the conduction band, and narrow the gap.", "The gap in r²SCAN+rVV10 is usually too narrow, unless a real 4f level lies inside it."], "caution": "The crystal's structure or ground state is in some doubt; see the notes after the results.", "values": {"refractive_index_at_long_wavelengths": 2.0, "electronic_permittivity": 3.99, "refractive_index_at_589_nm": 2.05, "refractive_index_at_589_nm_by_polarisation": {"at 23° from a": 2.0, "at 51° from c": 2.07, "along b": 2.07}, "birefringence_at_long_wavelengths": 0.064, "birefringence_at_589_nm": 0.077, "abbe_number": 27, "onset_of_direct_absorption_at_1_per_μm_eV": 4.0, "onset_above_band_gap_eV": 0.9, "onset_of_direct_absorption_at_10_per_μm_eV": 4.67, "direct_absorption_at_589_nm_per_μm": 0, "efficiency_of_an_ideal_solar_cell_0.5_μm_thick_by_direct_absorption_percent": 0.0}, "structure": {"cell": {"a": 15.351, "b": 3.855, "c": 10.396, "beta": 118.3}, "sites": [["Sm", "4i", 0.1362, 0, 0.2939], ["Er", "4i", 0.411, 0, 0.0472], ["N", "4i", 0.4267, 0, 0.8469], ["Cl", "4i", 0.0591, 0, 0.7517], ["Cl", "4i", 0.2255, 0, 0.1095], ["Cl", "4i", 0.3419, 0, 0.483]], "relaxed_in": "r²SCAN+rVV10", "starting_structure": "a calculated one from the Open Quantum Materials Database"}, "ground_state": {"method": "r²SCAN+rVV10", "program": "our DFT code", "energy_above_hull_meV_per_atom": 23, "magnetic_order_without_4f_moments": "none"}, "notes_on_the_results": {"notes": ["Every transition is moved up by 0.80 eV, which makes the least direct gap 3.92 eV, as in HSE06. The band gap in HSE06 is 3.10 eV, and without phonons nothing is absorbed between the two.", "The transition across r²SCAN+rVV10's least direct gap, at the zone-boundary point k = (1, 0, 0), is forbidden or nearly so: its Kane energy 2|p|²/m is under 0.01 eV. The first transition at that point whose mean Kane energy is 1 eV or more lies 0.57 eV higher.", "Some polarisation reaches 1 per μm at 3.95 eV, and at 4.12 eV all of them do, a spread of 0.17 eV. The first polarisation lies at 6° from a and the last along b, 90° apart.", "Up to 11 eV, the mean ε₂, smoothed by 0.1 eV, has peaks of 1.5 at 4.8 eV, 3.9 at 6.5 eV and 6.1 at 9.7 eV.", "Sunlight (AM1.5G) offers 1.4 mA/cm² above the band gap of 3.10 eV, of which a film 500 nm thick on a mirror, with no reflection at its front, absorbs 0.0 by direct transitions. With only the radiative loss of a perfect absorber with that gap, a film's efficiency would be 0.0%. With so indirect a gap a real film also absorbs with a phonon's help, as silicon does, and could be far more efficient.", "The remaining notes are on the crystal's structure and ground state.", "The crystal's strongest bonds, judged by their lengths, formed layers before its relaxation, and now form a three-dimensional network."]}, "run_times": {"this_property": ["Our DFT code, HSE06 single point with band energies (12 atoms, 36 k-points, bands at 4 k-points): 1.9 min on 16 vCPUs (Intel Xeon).", "Our DFT code, r²SCAN+rVV10 single point with independent-particle optics (12 atoms, 60 k-points, 15-point k-mesh for the optics, 119 bands, k·p interpolation between the k-points): 2.0 min on 4 vCPUs (Intel Xeon).", "Our DFT code, r²SCAN+rVV10 single point with independent-particle optics (12 atoms, 60 k-points, 1 k-point for the optics, 44 empty bands): 59 s on 4 vCPUs (Intel Xeon).", "Together these used 43 vCPU-minutes."]}}